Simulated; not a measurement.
{"formula": "RbAmGeS4", "space_group": "P2_1", "property": "electric field gradients and quadrupole couplings", "method": {"name": "r²SCAN+rVV10", "program": "dft", "known_error": "In our tests on 74 crystals, none a known magnet or with a U, 83 quadrupole couplings lay typically 10% from the measured ones, but small ones can be far off, and in four salts with nearly degenerate d orbitals Fe's Mössbauer splittings were mostly 1.6 to 3 times too large."}, "notes": ["The gradients are for atoms at rest. Vzz is the tensor's principal value of largest size. A coupling is the size of eQVzz/h, for the isotope's tabulated quadrupole moment Q (Stone, IAEA, INDC(NDS)-0833, 2021). A site's number counts its element's sites in the structure's order.", "Spin–orbit coupling is left out, which can move the gradients at and beside Am. In our tests it moved some heavy elements' by next to nothing, and Bi's in Bi₂Se₃ by over half.", "The gradients are those of the magnetic state, whose order, uneven filling of the orbitals or slight distortion can give a site a gradient or an asymmetry that the structure's symmetry forbids. Where it makes a site's atoms differ, the largest is given. An NQR line leaves out the hyperfine field of that order, which would split it.", "The remaining notes are on the crystal's structure and ground state.", "Nearly all the compounds of Am from which the hull is built are copies of like elements' compounds, so a missing competing phase is likelier than usual.", "A partly filled 5f shell has several states in r²SCAN, and a calculation can end in one that is up to 0.1 eV per atom above the lowest, with another gap and another ranking of the magnetic orders. In our tests against measurement, r²SCAN bound trivalent americium too weakly, by about 0.8 eV for each Am atom, and tetravalent by 0.4. So it can make americium divalent where it really isn't.", "The ground state's moments on americium are the spins alone, without the orbital moments that spin–orbit coupling brings. In trivalent americium, the usual kind, the orbital moment cancels the spin, so americium may really have no moment.", "r²SCAN puts the filled 5f levels of americium too high and the empty ones too low, so the real gap may be much wider than r²SCAN's.", "The ground state's two gaps alone don't show whether spin–orbit coupling has inverted the bands.", "With spin–orbit coupling a gap in r²SCAN+rVV10 is usually too narrow, unless the bands are inverted, so it needn't be nearer the real one than the gap without.", "r²SCAN+rVV10 can choose the wrong magnetic order, or give one to a crystal that really has none."], "caution": "The crystal's structure or ground state is in some doubt; see the notes after the results.", "structure": {"cell": {"a": 6.572, "b": 6.738, "c": 8.867, "beta": 108.28}, "sites": [["Rb", "2a", 0.2368, 0, 0.4371], ["Am", "2a", 0.2645, 0.0313, 0.9452], ["Ge", "2a", 0.286, 0.4855, 0.1763], ["S", "2a", 0.0709, 0.4269, 0.9324], ["S", "2a", 0.091, 0.4841, 0.3359], ["S", "2a", 0.4682, 0.7487, 0.7818], ["S", "2a", 0.4816, 0.7579, 0.2001]], "relaxed_in": "r²SCAN+rVV10", "starting_structure": "a guess, made by putting other elements into another crystal's structure, with its cell estimated from like compounds, by learned potentials and a fit to DFT's volumes"}, "values": {"sites": {"Rb": {"Vzz_1e21_V_per_m2": 2.6, "asymmetry": 0.38, "Vzz_axis": "at 58° to its shortest bond (to S)", "isotope": "87Rb", "quadrupole_coupling_size_MHz": 8.39, "highest_NQR_line_MHz": 4.29}, "Am": {"Vzz_1e21_V_per_m2": null}, "Ge": {"Vzz_1e21_V_per_m2": -2.58, "asymmetry": 0.64, "isotope": "73Ge", "quadrupole_coupling_size_MHz": 12.2, "highest_NQR_line_MHz": 1.97}, "S1": {"Vzz_1e21_V_per_m2": 12.0, "asymmetry": 0.13, "isotope": "33S", "quadrupole_coupling_size_MHz": 20.1, "highest_NQR_line_MHz": 10.1}, "S2": {"Vzz_1e21_V_per_m2": 14.5, "asymmetry": 0.12, "isotope": "33S", "quadrupole_coupling_size_MHz": 24.3, "highest_NQR_line_MHz": 12.2}, "S3": {"Vzz_1e21_V_per_m2": 12.4, "asymmetry": 0.04, "isotope": "33S", "quadrupole_coupling_size_MHz": 20.7, "highest_NQR_line_MHz": 10.4}, "S4": {"Vzz_1e21_V_per_m2": 12.7, "asymmetry": 0.05, "isotope": "33S", "quadrupole_coupling_size_MHz": 21.3, "highest_NQR_line_MHz": 10.6}}}, "ground_state": {"method": "r²SCAN+rVV10", "program": "dft", "energy_above_hull_meV_per_atom": 0, "magnetic_order": "ferromagnetic", "kind_of_order_is_decided_in_this_method": false}, "notes_on_the_results": {"notes": ["In 10²¹ V/m², Vzz comes out as −9.57 (asymmetry 0.77) at Am. That isn't given as a value, since the f shell may be partly filled, and this calculation can't be relied on for which of its orbitals are filled.", "The remaining notes are on the crystal's structure and ground state.", "The magnetic order is undecided, since the lowest states are too close to rank with confidence."]}, "run_times": {"this_property": ["r²SCAN+rVV10 single point with electric field gradients (14 atoms, 120 k-points, spin-polarised): 47 s on 16 vCPUs (AMD EPYC)."]}}